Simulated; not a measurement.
{"material": "amorphous Ge₃₇S₃₈Te₂₅", "family": "selector and phase-change alloys", "design": {"base": "Te", "second": "S", "second_percent": 38, "third": "Ge", "third_percent": 37, "fourth": null, "fourth_percent": 0}, "nominal_atomic_percent": {"Ge": 37.0, "S": 38.0, "Te": 25.0}, "method": "One cell of this glass, which learned potentials quenched from the melt and DFT then relaxed. One cell's values scatter about the glass's. The melts were cooled under a load, which was chosen to bring six trial glasses near their measured densities. So fast a quench leaves more disorder than a real glass has, and the composition may really crystallise or unmix. VASP then calculated the cells in r²SCAN+rVV10 at one k-point, without spin. A cell counts as relaxed if no force is over 0.15 eV/Å. A learned potential proposes how the ions follow a strain or a field, and directions in which it slides are pinned. That can leave one cell's modulus a fifth too high. The moduli are Voigt's averages, an upper bound. Neighbours are counted within 0.4 Å of the sum of their covalent radii but not across four-membered rings, and their means are over the atoms. The mean bond length averages each kind of bond's median. The formation energy is from the elements' crystals and molecules, whose runs had their own cutoff and k-meshes, with no correction. The electrons' responses are plain r²SCAN's. The spectrum is of independent electrons on a finer mesh, with the empty bands raised by HSE06's shift. Tauc's line is fitted where α is 100,000 to 400,000 per cm. The index is at 1550 nm, from that spectrum alone. The index leaves out the defects' absorption, below the Tauc gap or under 0.25 eV in r²SCAN. A nearly gapless cell's index can be a fifth from the others'.", "check_against_measurements": {"summary": "Against measurements on chalcogenide films and glasses, this method's mean error, and its root-mean-square error in a change, were: density 3% low and 4% (32 cases, and 1 with no value); Young's modulus 14% low and 20% (32 cases); index 7% high and 11% (18 cases); dielectric constant κ 4% high and 24% (8 cases, and 2 with no value); Tauc gap 22% low and 29% (27 cases). Over amorphous materials of all sorts, they were 1% high and 2% for 50 bond lengths, and 1% high and 13% for 53 coordination numbers. Between like materials the Tauc gap did no better than predicting no change. There were too few cases to judge dielectric constant κ. No formation energy or thermal conductivity was compared.", "properties": {"density": {"bar": "met", "least_change_taken_as_resolved": "10%"}, "Young's modulus": {"bar": "missed, with an error in a change of 20%, against a bar of 13% and 44% for predicting no change", "least_change_taken_as_resolved": "22%"}, "refractive index": {"bar": "missed, with an error in a change of 11%, against a bar of 3.5% and 22% for predicting no change", "least_change_taken_as_resolved": "13%"}, "mean bond length": {"bar": "missed, with an error in a change of 2.7% among films, against a bar of 2% and 22% for predicting no change", "least_change_taken_as_resolved": "4%"}, "mean coordination number": {"bar": "missed, with an error in a change of 13% (15% among films), against a bar of 10% and 69% for predicting no change", "least_change_taken_as_resolved": "17%"}}, "failed": {"Tauc gap, between like materials": "an error in a change of 29%, against a bar of 9% and 24% for predicting no change"}}, "atoms_in_the_cell": {"Ge": 37, "S": 38, "Te": 25}, "density_g_per_cm3": 4.17, "youngs_modulus_gpa": 25.607, "mean_coordination": 2.76, "mean_bond_length_angstrom": 2.406, "formation_energy_ev_per_atom": -0.134, "static_dielectric_constant": 15.892, "refractive_index": 3.339, "tauc_gap_ev": 0.687, "bulk_modulus_gpa": 19.283, "shear_modulus_gpa": 10.013, "electronic_dielectric_constant": 9.318, "hse06_gap_between_levels_at_gamma_ev": 0.817, "failures": [], "structure_from_the_learned_potential": {"cubic_cell_side_angstrom": 14.132, "positions_angstrom": {"Ge": [[13.849, 3.223, 5.236], [9.93, 1.556, 1.524], [2.259, 12.107, 4.286], [1.835, 13.702, 1.134], [3.223, 9.615, 11.695], [2.077, 9.995, 9.515], [11.954, 5.495, 11.594], [3.147, 6.751, 10.725], [9.767, 6.27, 10.64], [8.413, 9.565, 7.346], [10.111, 8.786, 10.72], [3.16, 9.751, 4.393], [4.448, 0.296, 3.722], [8.477, 4.85, 7.565], [7.297, 2.009, 3.932], [0.441, 4.432, 1.459], [1.271, 13.188, 7.682], [6.006, 11.198, 5.339], [13.281, 8.186, 1.527], [1.499, 6.472, 4.475], [11.914, 0.429, 7.085], [10.218, 2.229, 11.891], [4.073, 3.987, 3.763], [6.63, 6.974, 0.437], [13.606, 8.427, 11.193], [3.038, 3.076, 10.115], [1.02, 2.201, 7.23], [13.126, 12.184, 4.936], [10.375, 3.057, 5.148], [10.893, 8.993, 5.04], [8.188, 3.087, 10.806], [9.909, 13.95, 11.697], [6.003, 9.19, 2.53], [13.912, 0.885, 2.059], [8.678, 9.295, 13.964], [10.718, 12.581, 0.211], [1.869, 2.423, 13.509]], "S": [[6.903, 11.067, 3.308], [3.36, 1.008, 0.183], [8.924, 7.124, 13.895], [8.77, 8.379, 5.528], [14.13, 5.486, 5.786], [11.669, 13.96, 1.727], [7.566, 11.591, 6.897], [4.886, 9.347, 5.817], [13.959, 0.636, 8.602], [6.576, 0.254, 2.814], [3.789, 8.934, 2.38], [3.65, 5.944, 4.76], [13.147, 0.279, 5.086], [11.787, 9.053, 12.261], [2.305, 4.496, 0.042], [1.483, 8.525, 5.35], [7.034, 7.285, 2.767], [7.841, 5.285, 11.228], [14.049, 10.257, 10.023], [13.313, 6.528, 10.09], [6.435, 9.575, 0.306], [3.509, 12.63, 2.326], [13.898, 2.063, 0.043], [0.147, 11.496, 6.796], [11.72, 12.761, 12.35], [1.995, 3.913, 8.354], [2.762, 12.058, 8.952], [4.803, 8.044, 11.555], [10.394, 3.034, 13.924], [11.807, 2.843, 6.872], [2.608, 0.637, 6.829], [1.415, 2.218, 11.348], [4.691, 12.957, 5.572], [9.065, 1.227, 5.081], [1.064, 6.72, 2.285], [4.119, 4.789, 11.113], [10.171, 5.979, 8.47], [9.205, 4.915, 5.436]], "Te": [[10.796, 10.218, 8.496], [7.841, 3.917, 2.25], [4.805, 1.247, 9.619], [12.534, 5.816, 0.016], [8.37, 13.626, 13.823], [1.205, 12.163, 13.22], [10.496, 10.287, 1.41], [1.515, 7.845, 12.766], [0.032, 11.219, 2.809], [8.433, 10.512, 11.661], [11.648, 3.39, 2.968], [6.909, 8.292, 9.019], [12.251, 3.128, 10.62], [10.624, 11.606, 5.07], [12.37, 8.388, 7.084], [5.546, 2.934, 5.643], [6.231, 6.178, 7.425], [8.331, 2.369, 8.319], [11.272, 7.313, 3.119], [3.904, 11.694, 12.915], [1.835, 2.684, 3.476], [6.128, 1.892, 11.924], [5.214, 4.011, 1.4], [2.405, 7.648, 8.356], [8.934, 13.248, 9.483]]}}, "structure_relaxed_by_dft": {"cubic_cell_side_angstrom": 14.137, "positions_angstrom": {"Ge": [[13.857, 3.335, 5.206], [9.778, 1.406, 1.36], [2.294, 12.134, 4.34], [1.873, 13.655, 1.155], [3.285, 9.657, 11.746], [2.112, 10.04, 9.573], [11.966, 5.54, 11.632], [3.122, 6.777, 10.758], [9.797, 6.336, 10.632], [8.399, 9.622, 7.396], [10.175, 8.845, 10.796], [3.107, 9.752, 4.415], [4.466, 0.259, 3.644], [8.519, 4.894, 7.543], [7.316, 1.966, 3.923], [0.37, 4.288, 1.444], [1.255, 13.224, 7.661], [5.954, 11.14, 5.352], [13.352, 8.26, 1.634], [1.467, 6.499, 4.488], [11.916, 0.476, 7.026], [10.263, 2.246, 11.824], [4.026, 4.007, 3.838], [6.544, 6.873, 0.435], [13.644, 8.465, 11.244], [3.024, 3.093, 10.048], [0.995, 2.226, 7.177], [13.107, 12.206, 4.906], [10.432, 3.126, 5.109], [10.885, 9.117, 5.107], [8.212, 3.134, 10.779], [9.939, 13.969, 11.591], [5.925, 9.113, 2.525], [13.9, 0.819, 2.042], [8.628, 9.192, 14.022], [10.698, 12.546, 0.167], [1.909, 2.341, 13.486]], "S": [[6.865, 10.958, 3.332], [3.41, 0.931, 0.177], [8.886, 7.023, 13.966], [8.786, 8.425, 5.583], [14.094, 5.531, 5.816], [11.623, 13.878, 1.725], [7.494, 11.622, 6.899], [4.829, 9.293, 5.843], [13.955, 0.7, 8.561], [6.672, 0.108, 2.924], [3.696, 8.922, 2.393], [3.581, 5.931, 4.896], [13.165, 0.306, 5.028], [11.837, 9.059, 12.366], [2.253, 4.424, 0.042], [1.382, 8.561, 5.328], [6.909, 7.195, 2.801], [7.863, 5.329, 11.193], [14.08, 10.305, 10.072], [13.364, 6.564, 10.135], [6.372, 9.505, 0.316], [3.534, 12.539, 2.315], [13.93, 1.983, 0.009], [0.078, 11.531, 6.815], [11.726, 12.777, 12.321], [1.887, 3.96, 8.331], [2.753, 12.112, 8.944], [4.82, 8.024, 11.59], [10.536, 2.921, 13.898], [11.886, 2.891, 6.821], [2.591, 0.672, 6.786], [1.521, 2.052, 11.321], [4.617, 12.897, 5.551], [9.163, 1.272, 5.021], [1.041, 6.609, 2.301], [4.052, 4.79, 11.145], [10.218, 6.031, 8.451], [9.228, 4.963, 5.391]], "Te": [[10.769, 10.355, 8.567], [7.82, 3.784, 2.132], [4.836, 1.357, 9.427], [12.577, 5.872, 0.032], [8.376, 13.741, 13.774], [1.239, 12.159, 13.208], [10.471, 10.267, 1.39], [1.538, 7.924, 12.83], [0.001, 11.121, 2.814], [8.395, 10.476, 11.767], [11.97, 3.448, 3.044], [6.937, 8.297, 9.07], [12.343, 3.197, 10.629], [10.584, 11.724, 5.094], [12.374, 8.54, 7.132], [5.586, 2.926, 5.651], [6.26, 6.216, 7.422], [8.42, 2.41, 8.291], [11.339, 7.419, 3.224], [3.951, 11.854, 12.803], [1.825, 2.568, 3.48], [6.104, 1.927, 11.804], [5.149, 3.921, 1.444], [2.405, 7.69, 8.384], [8.864, 13.152, 9.469]]}}, "run_times": ["melt and quench on a learned NEP in LAMMPS, and an anneal on PET-MAD-S 1.6, 6 runs (100 atoms): 903 to 1,289 s each on 4 vCPUs (AMD EPYC).", "r²SCAN+rVV10 relaxation in VASP, 6 runs (100 atoms): 418 to 1,267 s each on 16 vCPUs (AMD EPYC, Intel Xeon).", "r²SCAN response to a field in VASP, 4 runs (100 atoms): 1,614 to 3,331 s each on 16 vCPUs (AMD EPYC, Intel Xeon).", "r²SCAN+rVV10 force constants in VASP, 4 runs (100 atoms): 470 to 855 s each on 16 vCPUs (AMD EPYC, Intel Xeon).", "r²SCAN+rVV10 elastic constants in VASP, 6 runs (100 atoms): 928 to 1,138 s each on 16 vCPUs (AMD EPYC, Intel Xeon).", "HSE06 levels in VASP, 4 runs (100 atoms): 163 to 200 s each on 16 vCPUs (AMD EPYC, Intel Xeon).", "r²SCAN optical spectrum in VASP, 4 runs (100 atoms): 415 to 854 s each on 16 vCPUs (AMD EPYC, Intel Xeon)."]}